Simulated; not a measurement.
{"formula": "Ag2GaBS4", "space_group": "I-4", "property": "Pockels effect", "method": {"name": "r²SCAN perturbation theory for χ⁽²⁾, the Raman tensors, the Born charges and the vibrations at Γ, in a clamped cell at 0 K and at low optical frequency", "program": "The DFT code, with our own scripts for combining those by Veithen, Gonze and Ghosez's formula", "known_error": "In our tests on ten bulk crystals with gaps over 1.5 eV in r²SCAN, a main entry was typically 16% from the measured one and 0.6 to 1.3 times it, but three or four times off against films of AlN and GaN, and other entries were rougher."}, "notes": ["r is in Voigt's notation, with x, y and z along a, b and c. Symmetry gives the entries that aren't listed, and all change sign in the inverted crystal.", "Each largest value is over all polarisations of the light and directions of the field. The field's sense, which isn't given, is the one that makes r positive, and its parts' signs follow that.", "A field E changes the refractive index n by −n³rE/2.", "The remaining notes are on the crystal's structure and ground state.", "r²SCAN puts Cu's and Ag's filled d levels too high, so such a compound's gap is typically 0.6 to 1.1 eV too narrow, and can close."], "values": {"largest_r_pm_per_V": 3.39, "largest_n3r_pm_per_V": 58.0, "largest_n3r_over_the_permittivity_along_the_field_pm_per_V": 6.17, "of_the_largest_r": {"light_polarised": "at θ = 51° from z and φ = −27° from x", "field": "at θ = 62° from z and φ = −31° from x", "electrons_part_pm_per_V": 2.36, "ions_part_pm_per_V": 1.03, "clamped_permittivity_along_the_field": 9.43, "vibrations_that_give_most": [{"frequency_cm-1": 194, "part_pm_per_V": 0.68, "kinetic_energy": "66% on S, 17% on Ga and 13% on Ag"}, {"frequency_cm-1": 212, "part_pm_per_V": 0.18, "kinetic_energy": "60% on S and 33% on Ga"}, {"frequency_cm-1": 254, "part_pm_per_V": 0.16, "kinetic_energy": "71% on S and 17% on Ga"}]}, "r_pm_per_V": {"r41": -2.61, "r63": -2.13, "r51": 1.61, "r13": 1.51}, "electrons_parts_pm_per_V": {"r41": -1.43, "r63": -1.34, "r51": 1.64, "r13": 1.54}, "ions_parts_pm_per_V": {"r41": -1.18, "r63": -0.79, "r51": -0.04, "r13": -0.04}, "refractive_indices_for_light_polarised": {"across c": 2.609, "along c": 2.526}}, "structure": {"cell": {"a": 5.611, "c": 9.543}, "sites": [["Ag", "2a", 0, 0, 0], ["Ag", "2c", 0, 0.5, 0.25], ["Ga", "2b", 0, 0, 0.5], ["B", "2d", 0, 0.5, 0.75], ["S", "8g", 0.1853, 0.2802, 0.637]], "relaxed_in": "r²SCAN", "starting_structure": "a calculated one from the Alexandria database"}, "ground_state": {"method": "r²SCAN", "program": "dft", "energy_above_hull_meV_per_atom": 20, "magnetic_order": "none"}, "notes_on_the_results": {"notes": ["The electrons' response keeps r²SCAN's own gap, which is about 2.2 eV on its k-mesh, though a mesh can miss the band edges. The cell is clamped, as above its acoustic resonances, so the part that a piezoelectric strain adds is left out.", "The product n³r is largest for about the same light and field as r.", "The ratio of n³r to the clamped permittivity along the field is largest for about the same light and field as r."]}, "run_times": {"this_property": ["r²SCAN DFPT Raman tensors and χ⁽²⁾ with their ground state (8 atoms, 4×4×4 k-mesh, 8×8×8 k-mesh for the density and further k-points of its own for the field's response): 2.2 min on 16 vCPUs (AMD EPYC).", "r²SCAN DFPT Γ-point phonons, permittivity and Born charges with their ground state (8 atoms, 5×5×5 k-mesh, further k-points of its own for the field's response): 21 s on 16 vCPUs (AMD EPYC).", "Together these used 41 vCPU-minutes."]}}